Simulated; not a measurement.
{"formula": "Sc3InS6", "space_group": "R3", "property": "point defect", "of": {"defect": "Zr on Sc's site", "site": ["Sc", "3a", 0, 0, 0.1958]}, "method": {"name": "r²SCAN supercell at one k-point, searched from several starting structures in PBEsol, corrected for its size, and set against HSE06's band edges", "program": "VASP 6.6.1, with our DFT code for the band edges and the permittivity, and pydefect 0.10.1 for the correction"}, "notes": ["Charges from +1 to −1 were calculated, in a supercell of 50 atoms whose images lie 9.5 Å apart. There, at one mean-value k-point, away from Γ, VASP relaxed twelve defect structures with PBEsol, and then, with r²SCAN, the best at each charge that the defect held. A relaxation stops, often at its first step in the second functional, once it is predicted to gain under 4 meV more in the first or 8 meV in the second, and that gain is counted. One that runs out of steps may have up to 50 meV left. The size correction (after Kumagai and Oba) uses a static permittivity of 20 to 23 by axis. Of three sites it is on the one that is lowest at a charge of +1, by 0.01 and 0.10 eV in PBEsol. Its other charges were started only there, and on another site its levels may differ.", "The remaining notes are on the crystal's structure and ground state.", "The gap in r²SCAN is typically 20 to 30% too narrow, by our tests."], "caution": "Some of these results are doubtful; see the notes after them.", "structure": {"cell": {"a": 6.495, "c": 17.626}, "sites": [["Sc", "3a", 0, 0, 0], ["Sc", "3a", 0, 0, 0.1958], ["Sc", "3a", 0, 0, 0.5049], ["In", "3a", 0, 0, 0.7017], ["S", "9b", 0.0015, 0.69, 0.5972], ["S", "9b", 0.0107, 0.3102, 0.0975]], "relaxed_in": "r²SCAN", "starting_structure": "a calculated one from the Alexandria database"}, "values": {"host_band_gap_eV": 2.4, "stable_charges": [1, 0], "transition_levels": [{"charges": "+1/0", "above_valence_band_eV": 2.33, "below_conduction_band_eV": 0.07, "kind": "probably a shallow donor"}], "formation_energy_with_fermi_level_at_valence_band_top_eV": {"+1": -1.55, "0": 0.78}, "formation_energy_with_fermi_level_in_mid_gap_eV": -0.35, "growth_for_these_energies": {"favours_the_defect": "most", "chemical_potentials_from_elements_at_0_K_eV": {"Zr": -3.33, "Sc": -3.95}, "in_equilibrium_with": ["the phases into which the crystal would decompose, in its place", "solid In₂S₃ from the Materials Project", "solid Sc₂S₃ from the Materials Project", "solid InS from the Materials Project", "solid ZrS₂ from the Materials Project"]}, "unpaired_electrons": {"+1": 0, "0": 1}}, "ground_state": {"method": "r²SCAN", "program": "our DFT code", "energy_above_hull_meV_per_atom": 45, "magnetic_order": "none"}, "notes_on_the_results": {"notes": ["Aligned by the mean electrostatic potential, HSE06's valence-band top lies 0.33 eV below r²SCAN's, and its conduction-band bottom 0.28 eV above r²SCAN's, whose gap is 1.80 eV with the supercell's settings. Unless it is said below, a deep level stays put while those edges move, so its depth changes by that edge's shift.", "At a charge of 0 the electron has a wide orbital made of the band's own states, so that electron's energy is counted from the conduction-band bottom, and moves with it from r²SCAN to HSE06.", "At a charge of +1, it has 6 S at 2.51 to 2.62 Å, where Sc had 6 S at 2.55 to 2.63 Å. At a charge of 0, with one unpaired electron, it has 6 S at 2.53 to 2.63 Å, where Sc had 6 S at 2.55 to 2.63 Å.", "These energies put the crystal 45 meV per atom above its competing phases of other formulas, so it is taken as level with them, which narrows the chemical potentials' range or fixes them.", "Where Zr has a partly filled d or f shell, its levels are less sure, since r²SCAN misplaces such a shell. At a charge of −1 the extra electrons spread widely from each of the search's usual starting structures that settled in PBEsol, whose conduction band lies too low. So four distorted starting structures were relaxed again at a k-point where that band lies 0.23 eV higher. None gave a settled structure with those electrons localised in the gap. A DX centre isn't ruled out.", "With the Fermi level at the valence-band top, the formation energy is 3.29 eV at a charge of −1. By these runs that charge is never stable, and in a larger cell the defect may not keep it.", "With the Fermi level less than 1.55 eV above the valence-band top its energy is below zero, so it would form until it had pushed the Fermi level back.", "The level (+1/0) is probably shallow, since nearly all of its depth is the correction for the cell's size. Only the nearest neighbours are listed, so longer bonds may be left out. HSE06 often makes so wide a gap too narrow, by a few tenths of an eV or, in the widest, by over 2 eV, so levels may lie further from one edge or both than is given, and one just inside the true gap may be missed. The edges' error also passes into the formation energies of charged states, and of those with a shallow or localised carrier."], "on_the_method": {"known_error": "Twenty donors' levels were 0.15 eV from measured ones on average, but the seven deeper than 0.1 eV were 0.4 off and the worst 1.4; formation energies were 0.5 eV off for Schottky and Frenkel pairs, nearly all in halides, and a like calculation of neutral oxygen vacancies was 0.8 eV off."}}, "run_times": {"this_property": ["Our DFT code, r²SCAN single point (10 atoms, 50 k-points): 7 s on 4 vCPUs (Intel Xeon 6975P-C).", "Our DFT code, HSE06 single point with band energies (10 atoms, 50 k-points, bands at 2 k-points): 57 s on 16 vCPUs (AMD EPYC).", "Our DFT code, r²SCAN single point with band energies (10 atoms, 98 k-points, bands at 4 k-points): 12 s on 4 vCPUs (Intel Xeon Platinum 8259CL).", "Our DFT code, r²SCAN DFPT Γ-point phonons, permittivity and Born charges with their ground state (10 atoms, 81 k-points, further k-points of its own for the field's response): 5 s on one H100 GPU.", "pydefect, finite-size charge corrections, 12 runs: 2 s each on 4 vCPUs (AMD EPYC), summing to 24 s.", "Its runs, timed or not, include those on the perfect crystal, and any on an element, but not those behind its hull of competing phases."]}}